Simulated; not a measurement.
{"formula": "YSc(BO3)2", "space_group": "R-3", "property": "elastic stiffness", "method": {"name": "r²SCAN, from the stresses under strains of about 1% with the atoms relaxed, at 0 K", "program": "dft", "known_error": "In our tests of r²SCAN on semiconductors and insulators without moments, the bulk modulus was typically 6% from the measured one (167 crystals), and the shear modulus 4%, mostly too high (57)."}, "notes": ["The constants are the independent ones, in Voigt's notation, with x along a and y in the plane of a and b.", "The first three moduli are a polycrystal's, as Hill's means of Reuss's and Voigt's bounds, and they give the sound speeds and the Debye temperature. The hydrostatic bulk modulus is a single crystal's, in the limit of zero pressure. The minimum conductivity is Cahill's estimate of what vibrations alone would carry in the same solid fully disordered, at high temperature, and isn't the crystal's.", "An elastically stable crystal can still have unstable vibrations.", "The remaining notes are on the crystal's structure and ground state.", "The gap in r²SCAN is typically 20 to 30% too narrow, by our tests."], "values": {"bulk_modulus_GPa": 161, "shear_modulus_GPa": 70.2, "young_modulus_GPa": 184, "poisson_ratio": 0.31, "elastically_stable": true, "elastic_constants_GPa": {"C11": 310, "C12": 127, "C13": 111, "C33": 186, "C44": 69.3, "C14": 28.9, "C15": -13.2}, "density_g_per_cm3": 3.83, "hydrostatic_bulk_modulus_GPa": 155, "bulk_modulus_bounds_GPa": [155, 167], "shear_modulus_bounds_GPa": [64.0, 76.4], "universal_anisotropy_index": 1.0, "bulk_over_shear_modulus": 2.29, "young_moduli_along_x_y_z_GPa": [204, 204, 130], "linear_compressibilities_along_x_y_z_per_TPa": [1.33, 1.33, 3.8], "longitudinal_sound_speed_km_per_s": 8.16, "transverse_sound_speed_km_per_s": 4.28, "mean_sound_speed_km_per_s": 4.79, "debye_temperature_K": 643, "minimum_lattice_thermal_conductivity_W_per_m_K": 1.9}, "structure": {"cell": {"a": 4.869, "c": 15.94}, "sites": [["Y", "3a", 0, 0, 0], ["Sc", "3b", 0, 0, 0.5], ["B", "6c", 0, 0, 0.245], ["O", "18f", 0.0194, 0.292, 0.2463]], "relaxed_in": "r²SCAN", "starting_structure": "a calculated one from the Materials Project"}, "ground_state": {"method": "r²SCAN", "program": "dft", "energy_above_hull_meV_per_atom": 11, "magnetic_order": "none"}, "run_times": {"this_property": ["r²SCAN relaxation in a fixed cell for the elastic constants, 2 runs (10 atoms, 196 k-points, 4 steps): 3 to 4 s each on one H100 GPU.", "r²SCAN relaxation in a fixed cell for the elastic constants, 2 runs (10 atoms, 196 k-points, 4 steps): 8 s each on 16 vCPUs (AMD EPYC).", "Together these used 4.3 vCPU-minutes and 7 s of an H100."]}}